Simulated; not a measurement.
{"material": "amorphous Si₅₈C₁₉H₁₆O₇ at 2.292 g/cm³", "nominal_atomic_percent": {"C": 19.0, "H": 16.0, "O": 7.0, "Si": 58.0}, "how_its_cells_were_made": "Learned potentials (NEPs) cooled 6 melts of about 113 atoms (starting temperature 2900 to 3400 K) at 6.5 to 28 K/ps, at the stated density. Of several coolings of each, the amorphous one of lowest energy was annealed by the learned potential PET-MAD. The amorphous ones were 5 from the NEP fitted to PBEsol. VASP, in r²SCAN+rVV10 without spin, then relaxed each glass's atoms at 0 K. Springs hindered gas molecules from forming while it was hot, and O from bonding to C or H. The density is an input. So fast a quench leaves far more dangling bonds than a real film has, and the composition may really crystallise or unmix.", "remarks": ["Some of these results are doubtful; see the notes after them."], "cell": "Number 5 of 5. One cell's values scatter about the glass's.", "atoms_in_the_cell": {"C": 22, "H": 18, "O": 8, "Si": 66}, "structure": {"method": "A learned potential's quench, last relaxed in r²SCAN+rVV10 by our DFT code.", "cubic_cell_side_angstrom": 11.793, "positions_angstrom": {"C": [[1.72, 0.43, 0.63], [9.01, 10.29, 2.42], [7.16, 9.65, 0.09], [9.96, 11.53, 8.18], [7.42, 7.38, 2.98], [5.94, 10.31, 2.92], [4.46, 11.09, 0.2], [4.17, 1.34, 2.64], [2.54, 10.53, 9.5], [6.43, 9.8, 5.99], [4.85, 8.11, 1.31], [4.56, 7.91, 4.41], [10.44, 7.55, 3.09], [4.95, 8.68, 10.07], [10.25, 8.41, 8.46], [7.57, 9.8, 8.87], [2.96, 10.18, 2.66], [1.87, 7.73, 3.03], [2.44, 8.81, 11.71], [9.84, 10.3, 11.01], [0.1, 9.68, 1.44], [3.63, 8.46, 7.35]], "H": [[7.28, 0.27, 1.31], [4.62, 2.0, 7.96], [7.94, 0.28, 10.57], [8.2, 7.8, 6.26], [8.68, 2.08, 6.73], [8.23, 1.92, 9.14], [8.23, 3.26, 0.02], [0.12, 9.5, 4.13], [10.58, 3.03, 2.94], [10.02, 2.53, 8.33], [10.26, 11.55, 4.6], [2.72, 2.57, 9.29], [2.72, 5.25, 10.79], [11.71, 2.35, 4.74], [0.72, 11.76, 3.2], [2.63, 0.81, 4.96], [6.16, 0.37, 10.05], [9.2, 1.24, 2.97]], "O": [[4.02, 2.85, 5.22], [7.2, 0.38, 7.49], [4.97, 10.83, 8.15], [5.14, 0.38, 5.04], [11.4, 2.71, 0.59], [11.36, 0.96, 10.48], [10.67, 0.35, 1.15], [7.74, 0.0, 4.55]], "Si": [[11.58, 0.3, 7.1], [8.04, 10.6, 10.55], [11.47, 2.54, 7.88], [2.21, 9.46, 6.49], [8.77, 3.46, 5.79], [7.96, 6.36, 1.29], [7.87, 5.89, 4.16], [4.02, 9.63, 8.78], [3.47, 7.57, 10.59], [6.67, 8.14, 9.38], [5.33, 9.43, 11.73], [8.34, 5.72, 6.54], [2.72, 10.8, 11.36], [3.57, 1.41, 8.84], [1.44, 4.77, 11.37], [4.86, 5.07, 8.12], [0.83, 9.83, 9.57], [8.89, 8.62, 3.35], [3.02, 8.53, 1.65], [4.94, 4.17, 5.68], [5.47, 2.81, 2.29], [10.05, 6.54, 8.08], [10.29, 10.54, 1.06], [10.22, 6.15, 4.28], [8.26, 9.2, 5.72], [10.27, 6.09, 1.75], [7.34, 10.62, 1.68], [11.53, 6.48, 11.61], [3.93, 1.36, 4.5], [2.9, 1.95, 1.28], [5.73, 8.36, 2.95], [11.77, 1.16, 0.25], [7.89, 4.65, 11.35], [9.13, 11.73, 3.66], [6.39, 6.7, 7.5], [6.91, 3.7, 4.27], [2.88, 8.93, 4.16], [3.1, 6.79, 8.25], [5.2, 8.3, 6.16], [4.92, 0.72, 10.76], [4.1, 6.01, 4.33], [0.32, 5.51, 5.45], [11.37, 3.75, 1.91], [8.61, 1.04, 8.02], [1.86, 5.93, 3.67], [11.17, 3.36, 5.7], [7.93, 7.94, 11.38], [4.43, 11.26, 2.14], [6.51, 10.7, 7.64], [0.59, 8.72, 11.68], [5.61, 4.72, 10.53], [9.93, 5.38, 10.12], [0.78, 6.1, 7.79], [9.19, 9.81, 7.83], [4.29, 4.9, 2.21], [0.17, 8.56, 2.95], [2.05, 11.56, 7.91], [4.7, 6.37, 0.43], [10.86, 11.32, 9.81], [10.06, 8.52, 10.41], [0.33, 8.45, 7.86], [4.91, 2.77, 0.0], [1.35, 11.02, 2.08], [0.18, 4.32, 9.38], [6.26, 11.06, 4.61], [1.9, 4.14, 1.88]]}}, "density": {"method": "It's an input.", "g_per_cm3": 2.29}, "pressure": {"method": "The static pressure at that density, in r²SCAN+rVV10 by our DFT code.", "known_error": "It was within 1.5 GPa of VASP's in 19 films. It depends on the quench, and isn't a prediction of a deposited film's stress.", "gpa": -3.4}, "thermal_conductivity": {"method": "Calculated by the harmonic theory of Allen and Feldman, in r²SCAN+rVV10 without spin, by our plane-wave PAW DFT code. That relaxed the cell's atoms again at its volume, to 0.003 eV/Å, and found its force constants by perturbation theory, at 500 eV and the k-point (¼, ¼, ¼). They were interpolated to 4×4×4 wavevectors. The long-ranged forces of the Born charges are left out in this cell, where the filled and empty levels at that k-point, which may be a defect's, lie within 0.5 eV, and the levels there are smeared by 0.05 eV. A mode's diffusivity sums its couplings to the others by the heat flux, and we gave that sum's delta function a Gaussian's standard deviation of 1.2 meV, which is four spacings of the lower half of the modes. The modes have Bose–Einstein statistics, and the structure is frozen at every temperature. Anharmonicity, the long free paths of sound waves, any electrons' heat and a film's interfaces are left out.", "known_error": "It failed its check, and can read far too low. For 17 films of silicon nitride, silicon and carbon at room temperature, it gave a median 0.7 of the measured value, and 0.4 to 1.0 for eight in ten. It told them apart no better than one constant does. Hydrogenated silicon came out at a third of the measured value, and a bulk diamond-like carbon at under a tenth. Three carbon films read 0.8 to 1.5 at room temperature, and 0.4 to 0.9 at 100 K.", "at_300_k_w_per_m_k": 0.641, "along_x_y_and_z_at_300_k_w_per_m_k": [0.722, 0.494, 0.707], "by_temperature_w_per_m_k": {"100 K": 0.326, "150 K": 0.462, "200 K": 0.548, "250 K": 0.604, "300 K": 0.641, "400 K": 0.685, "500 K": 0.709, "600 K": 0.723}}, "notes_on_the_results": {"remarks": ["1 of the 6 melts ended with crystallites or stacked layers, and is left out."]}, "run_times": ["r²SCAN+rVV10 relaxation, perturbation theory and Allen–Feldman sums in our DFT code (114 atoms): 745 s on 16 vCPUs (AMD EPYC)."]}